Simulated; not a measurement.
{"material": "amorphous Ga₀.₇Mg₀.₃O₁.₁₆N₀.₁₃ on Si", "family": "amorphous insulators on silicon, germanium and other cubic channels", "design": {"channel": "Si", "host": "Ga", "guest": "Mg", "share": 0.3, "nitrogen": 0.1}, "what": "one periodic stack of amorphous Ga₀.₇Mg₀.₃O₁.₁₆N₀.₁₃ and Si(001), with two interfaces", "formula": "Ga44Mg19N10O86Si88", "method": "A stack is periodic, with two abrupt interfaces on Si(001), and has no native oxide, interlayer, hydrogen or fixed charge. The insulator has just enough extra anions to take the electrons of the faces' cut bonds. The insulator was melted and quenched between the faces by the learned potential PET-MAD, with every mass set to 25 u, under restraints that keep the channel whole, its back bonds free of anions, the anions apart and the film unpolarised. Then r²SCAN relaxed it for up to about eight steps at one k-point, with the channel's inner planes held, and lined up the two sides by the potentials at their atoms. The insulator's edges are medians over 6 cells of the glass alone, which PET-MAD quenched and r²SCAN relaxed. They are from PBE0 with 1/ε∞ of exact exchange, in one snapshot of PET-MAD's zero-point and 300 K vibrations. The channel's edges are HSE06's at r²SCAN's lattice, with the valence edge raised as spin–orbit coupling raises r²SCAN's. The code is our DFT code, but for the channel's lattice and spin–orbit shift and the glass's ε∞, which are VASP's.", "check_against_measurements": {"summary": "This method failed its check, against internal photoemission from one group on 12 channels and photoemission from seven groups on silicon. Between channels, a change in the insulator's conduction edge over the channel's valence edge was 0.68 eV off (root mean square), where 0.5 was allowed and predicting no change gives 0.70. A change of insulator was 0.69 eV off for electrons, against 0.64, and 0.87 for holes, against 0.92. Without silica, both were about twice as far off as predicting no change. Against internal photoemission, the conduction edges of insulators other than silica lay 0.5 eV too low on silicon, on average, and 0.5 eV too high on germanium. Barriers for holes were 0.7 eV too high on average, and Al₂O₃'s and HfO₂'s on silicon 0.9 to 2.3 eV too high. Nine of the alloy channels weren't compared, SiGe among them. The channel's gap, which the barrier for electrons subtracts, is unchecked, as are the density, the permittivity and the bonds.", "properties": {}}, "caveats": ["The potential feels no long-range field, and it sets where the ions near the interface end up, and so the interface's dipole. Melting eight pairs again in r²SCAN moved their mean barriers by up to 0.7 eV, and the standard errors leave that out.", "A stack has a gap if r²SCAN gives it over 0.3 eV at its one k-point. The others are averaged in, and the mean is unsound if they are the majority.", "By our own rule, a cell is partly crystallised if its cations' strongest Bragg peak is over half a perfect crystal's. Glassy ones have 0.15 to 0.4 of it, and some lie between.", "The hybrid's gaps of these glasses can miss those of real films by about 2 eV either way. Silica's is 9.9 eV against a measured 8.9 (Afanas'ev and Stesmans, 2000)."], "this_stack": {"electron_barrier_ev": -0.342, "hole_barrier_ev": 3.797, "r2scan_gap_at_one_k_point_ev": 0.051}, "mean_of_all_stacks": {"electron_barrier_ev": -0.106, "hole_barrier_ev": 3.561, "percent_with_a_gap": 50.0}, "partly_crystallised": false, "strongest_bragg_peak_of_the_cations": 0.279, "mean_atom_of_the_channel_faces": {"bonds_to_insulator_anions": 2.0, "bonds_to_insulator_cations": 0.062, "bonds_along_the_face": 0.0, "share_with_under_four_bonds": 0.0}, "largest_force_left_ev_angstrom": 0.062, "quench_ps": 14.4, "structure_from_learned_potential": {"lattice_angstrom": [[10.88, 0.0, 0.0], [0.0, 10.88, 0.0], [0.0, 0.0, 32.349]], "sites_fractional": [["Si", 0.9802, 0.9759, 0.4179], ["Si", 0.2649, 0.2817, 0.4199], ["Si", 0.0151, 0.5294, 0.417], ["Si", 0.2232, 0.7353, 0.4249], ["Si", 0.5407, 0.021, 0.4307], ["Si", 0.7391, 0.2295, 0.4317], ["Si", 0.4827, 0.4764, 0.4244], ["Si", 0.7693, 0.7722, 0.4216], ["Si", 0.1256, 0.383, 0.3767], ["Si", 0.381, 0.1231, 0.3858], ["Si", 0.1271, 0.8732, 0.3775], ["Si", 0.3781, 0.6298, 0.3839], ["Si", 0.63, 0.3681, 0.384], ["Si", 0.8735, 0.1309, 0.3818], ["Si", 0.6283, 0.8832, 0.3805], ["Si", 0.8706, 0.632, 0.3768], ["Si", 0.9998, 0.2508, 0.3375], ["Si", 0.256, 0.0034, 0.339], ["Si", 0.0009, 0.7508, 0.3351], ["Si", 0.2555, 0.5081, 0.3369], ["Si", 0.5009, 0.2482, 0.3395], ["Si", 0.7524, 0.0045, 0.3373], ["Si", 0.5015, 0.7536, 0.3393], ["Si", 0.7472, 0.4966, 0.3383], ["Si", 0.125, 0.125, 0.2943], ["Si", 0.375, 0.375, 0.2943], ["Si", 0.125, 0.625, 0.2943], ["Si", 0.375, 0.875, 0.2943], ["Si", 0.625, 0.125, 0.2943], ["Si", 0.875, 0.375, 0.2943], ["Si", 0.625, 0.625, 0.2943], ["Si", 0.875, 0.875, 0.2943], ["Si", 0.0, 0.0, 0.2522], ["Si", 0.25, 0.25, 0.2522], ["Si", 0.0, 0.5, 0.2522], ["Si", 0.25, 0.75, 0.2522], ["Si", 0.5, 0.0, 0.2522], ["Si", 0.75, 0.25, 0.2522], ["Si", 0.5, 0.5, 0.2522], ["Si", 0.75, 0.75, 0.2522], ["Si", 0.125, 0.375, 0.2102], ["Si", 0.375, 0.125, 0.2102], ["Si", 0.125, 0.875, 0.2102], ["Si", 0.375, 0.625, 0.2102], ["Si", 0.625, 0.375, 0.2102], ["Si", 0.875, 0.125, 0.2102], ["Si", 0.625, 0.875, 0.2102], ["Si", 0.875, 0.625, 0.2102], ["Si", 0.0, 0.25, 0.1682], ["Si", 0.25, 0.0, 0.1682], ["Si", 0.0, 0.75, 0.1682], ["Si", 0.25, 0.5, 0.1682], ["Si", 0.5, 0.25, 0.1682], ["Si", 0.75, 0.0, 0.1682], ["Si", 0.5, 0.75, 0.1682], ["Si", 0.75, 0.5, 0.1682], ["Si", 0.125, 0.125, 0.1261], ["Si", 0.375, 0.375, 0.1261], ["Si", 0.125, 0.625, 0.1261], ["Si", 0.375, 0.875, 0.1261], ["Si", 0.625, 0.125, 0.1261], ["Si", 0.875, 0.375, 0.1261], ["Si", 0.625, 0.625, 0.1261], ["Si", 0.875, 0.875, 0.1261], ["Si", 0.9903, 0.0055, 0.0836], ["Si", 0.2427, 0.2562, 0.085], ["Si", 0.0002, 0.5008, 0.081], ["Si", 0.248, 0.7499, 0.0836], ["Si", 0.5001, 0.9961, 0.0841], ["Si", 0.7557, 0.2505, 0.0836], ["Si", 0.5026, 0.4994, 0.0862], ["Si", 0.7439, 0.7592, 0.081], ["Si", 0.1273, 0.3743, 0.0372], ["Si", 0.3716, 0.1275, 0.0481], ["Si", 0.1193, 0.8814, 0.044], ["Si", 0.3747, 0.6159, 0.0445], ["Si", 0.6365, 0.3852, 0.0444], ["Si", 0.8663, 0.1256, 0.0366], ["Si", 0.6148, 0.8849, 0.0343], ["Si", 0.8757, 0.635, 0.0404], ["Si", 0.0247, 0.2208, 0.9963], ["Si", 0.2358, 0.02, 0.0052], ["Si", 0.9816, 0.7811, 0.9991], ["Si", 0.2931, 0.4659, 0.9977], ["Si", 0.4957, 0.2616, 0.0116], ["Si", 0.6964, 0.0547, 0.9914], ["Si", 0.5066, 0.7194, 0.9995], ["Si", 0.7329, 0.5291, 0.9978], ["O", 0.6706, 0.1493, 0.7399], ["O", 0.4972, 0.5865, 0.5505], ["O", 0.6617, 0.6701, 0.6241], ["Ga", 0.3498, 0.2477, 0.5756], ["N", 0.5599, 0.0963, 0.8385], ["O", 0.2587, 0.8162, 0.8984], ["O", 0.0044, 0.2051, 0.5204], ["Ga", 0.274, 0.6909, 0.5231], ["O", 0.6598, 0.6271, 0.7486], ["Mg", 0.7014, 0.1252, 0.8862], ["O", 0.4915, 0.396, 0.7258], ["O", 0.1793, 0.6475, 0.57], ["O", 0.8364, 0.7452, 0.9004], ["Mg", 0.6546, 0.4314, 0.9079], ["Ga", 0.8627, 0.9173, 0.9224], ["Ga", 0.0991, 0.5291, 0.7526], ["O", 0.7335, 0.0344, 0.9431], ["O", 0.2033, 0.3205, 0.9106], ["Ga", 0.5224, 0.9198, 0.8375], ["O", 0.8794, 0.8723, 0.4325], ["O", 0.0345, 0.9659, 0.9128], ["Ga", 0.5466, 0.0665, 0.6098], ["Mg", 0.9214, 0.6157, 0.9329], ["Ga", 0.993, 0.6654, 0.6713], ["Mg", 0.0588, 0.8208, 0.789], ["Mg", 0.0831, 0.881, 0.5013], ["O", 0.5866, 0.1638, 0.9846], ["Mg", 0.1174, 0.1514, 0.9141], ["Ga", 0.7626, 0.8902, 0.7859], ["O", 0.4074, 0.7337, 0.6275], ["O", 0.9517, 0.4926, 0.4621], ["Mg", 0.3024, 0.6717, 0.8171], ["O", 0.4957, 0.3369, 0.891], ["O", 0.9808, 0.4554, 0.5379], ["Ga", 0.02, 0.9063, 0.6067], ["O", 0.6857, 0.4302, 0.6001], ["O", 0.1886, 0.1019, 0.6932], ["Mg", 0.0644, 0.288, 0.8081], ["Mg", 0.6274, 0.6287, 0.5053], ["Ga", 0.3222, 0.1177, 0.6594], ["O", 0.4999, 0.8789, 0.8929], ["O", 0.1837, 0.8711, 0.619], ["Ga", 0.9286, 0.1738, 0.6583], ["Ga", 0.2306, 0.7778, 0.7232], ["O", 0.9786, 0.2466, 0.9498], ["Mg", 0.2764, 0.0654, 0.7524], ["Mg", 0.3401, 0.3283, 0.7635], ["O", 0.6205, 0.6257, 0.9883], ["Ga", 0.15, 0.2684, 0.7118], ["Ga", 0.6352, 0.0351, 0.5081], ["O", 0.4341, 0.3037, 0.5336], ["Mg", 0.3645, 0.2811, 0.9302], ["N", 0.3989, 0.3557, 0.9846], ["Ga", 0.5123, 0.6025, 0.6069], ["O", 0.6295, 0.8988, 0.7487], ["Ga", 0.8197, 0.6662, 0.7344], ["O", 0.4221, 0.162, 0.7613], ["O", 0.8043, 0.2965, 0.4707], ["N", 0.3663, 0.0972, 0.6043], ["Ga", 0.726, 0.6843, 0.8615], ["O", 0.2541, 0.0449, 0.5151], ["O", 0.9156, 0.5512, 0.634], ["Ga", 0.4911, 0.347, 0.6727], ["Ga", 0.7395, 0.8158, 0.6416], ["N", 0.2416, 0.7935, 0.4741], ["Mg", 0.9426, 0.3312, 0.9001], ["O", 0.347, 0.832, 0.5463], ["Ga", 0.7813, 0.567, 0.5959], ["O", 0.0262, 0.5051, 0.8958], ["Ga", 0.4562, 0.4535, 0.8434], ["Ga", 0.2637, 0.4405, 0.6441], ["Ga", 0.5744, 0.4874, 0.7641], ["O", 0.2735, 0.5246, 0.5096], ["O", 0.2099, 0.4247, 0.7289], ["O", 0.1807, 0.678, 0.7666], ["O", 0.0197, 0.2024, 0.8606], ["O", 0.1817, 0.5887, 0.655], ["O", 0.9447, 0.1123, 0.7151], ["O", 0.2464, 0.546, 0.9563], ["O", 0.3278, 0.5638, 0.8711], ["N", 0.6115, 0.9374, 0.6531], ["O", 0.0555, 0.71, 0.9618], ["Ga", 0.9445, 0.3439, 0.4957], ["O", 0.8842, 0.7762, 0.7733], ["Ga", 0.3565, 0.9138, 0.4946], ["O", 0.8248, 0.5478, 0.8379], ["O", 0.8076, 0.3073, 0.6742], ["O", 0.1203, 0.6269, 0.4314], ["O", 0.8521, 0.0335, 0.7931], ["O", 0.3745, 0.3753, 0.4347], ["O", 0.8778, 0.8677, 0.9784], ["Ga", 0.5926, 0.0212, 0.7096], ["O", 0.0472, 0.0123, 0.4619], ["O", 0.3217, 0.29, 0.6727], ["O", 0.0889, 0.7965, 0.6894], ["Ga", 0.1309, 0.1334, 0.4915], ["N", 0.777, 0.6386, 0.5431], ["O", 0.411, 0.8233, 0.8089], ["O", 0.6126, 0.0997, 0.5606], ["N", 0.6104, 0.3662, 0.805], ["O", 0.8465, 0.1747, 0.6067], ["O", 0.3969, 0.7666, 0.7147], ["O", 0.4253, 0.7307, 0.9578], ["O", 0.9761, 0.751, 0.5142], ["Mg", 0.5193, 0.7521, 0.7644], ["O", 0.1688, 0.2135, 0.7659], ["Ga", 0.2037, 0.4838, 0.9036], ["O", 0.2351, 0.3645, 0.5932], ["O", 0.5256, 0.5132, 0.472], ["Mg", 0.452, 0.6961, 0.8989], ["Ga", 0.8368, 0.1614, 0.7552], ["Ga", 0.2382, 0.7118, 0.6176], ["Ga", 0.4267, 0.4604, 0.517], ["Ga", 0.0627, 0.9781, 0.7007], ["O", 0.4371, 0.4771, 0.6387], ["O", 0.9902, 0.0121, 0.6496], ["Ga", 0.458, 0.8463, 0.6673], ["O", 0.0482, 0.9758, 0.5565], ["Mg", 0.2384, 0.7384, 0.9559], ["O", 0.4181, 0.009, 0.6929], ["O", 0.5942, 0.5884, 0.8805], ["O", 0.4466, 0.564, 0.7961], ["Ga", 0.4267, 0.1979, 0.8564], ["O", 0.8205, 0.9992, 0.8727], ["Ga", 0.9506, 0.0537, 0.843], ["O", 0.0738, 0.4701, 0.8064], ["O", 0.1789, 0.2599, 0.4602], ["O", 0.7848, 0.4926, 0.9512], ["Mg", 0.8978, 0.0909, 0.5526], ["Ga", 0.9185, 0.5941, 0.5108], ["O", 0.7707, 0.3111, 0.8794], ["O", 0.297, 0.9377, 0.9684], ["O", 0.838, 0.7563, 0.6843], ["O", 0.7885, 0.9629, 0.525], ["O", 0.3361, 0.114, 0.9003], ["Ga", 0.3617, 0.9491, 0.915], ["O", 0.0831, 0.7164, 0.843], ["O", 0.0462, 0.3098, 0.6686], ["Ga", 0.7247, 0.2853, 0.6217], ["O", 0.0809, 0.9543, 0.8296], ["Ga", 0.5685, 0.1954, 0.7863], ["O", 0.5768, 0.2205, 0.6448], ["Ga", 0.9215, 0.4307, 0.6767], ["Ga", 0.1081, 0.8582, 0.8763], ["Mg", 0.2529, 0.9698, 0.5718], ["O", 0.6668, 0.8114, 0.8266], ["Ga", 0.7719, 0.3753, 0.8243], ["O", 0.1422, 0.1233, 0.9831], ["Ga", 0.9952, 0.5732, 0.8427], ["N", 0.6472, 0.1199, 0.4528], ["O", 0.8818, 0.2923, 0.7889], ["Mg", 0.1525, 0.4752, 0.5534], ["N", 0.5102, 0.9478, 0.477], ["O", 0.8662, 0.8296, 0.601], ["Ga", 0.8316, 0.8072, 0.5411], ["N", 0.9544, 0.5531, 0.7189], ["O", 0.7189, 0.7122, 0.4631], ["O", 0.3519, 0.3218, 0.8257], ["O", 0.162, 0.9238, 0.7475]]}, "structure_after_r2scan": {"lattice_angstrom": [[10.88, 0.0, 0.0], [0.0, 10.88, 0.0], [0.0, 0.0, 32.349]], "sites_fractional": [["Si", 0.9807, 0.9738, 0.4164], ["Si", 0.2634, 0.2806, 0.4185], ["Si", 0.0155, 0.5274, 0.4151], ["Si", 0.223, 0.733, 0.423], ["Si", 0.5387, 0.0196, 0.4289], ["Si", 0.7405, 0.2269, 0.43], ["Si", 0.482, 0.4744, 0.4223], ["Si", 0.7694, 0.7709, 0.4201], ["Si", 0.1247, 0.3813, 0.3754], ["Si", 0.3797, 0.122, 0.3853], ["Si", 0.1277, 0.8723, 0.3765], ["Si", 0.3787, 0.6296, 0.383], ["Si", 0.6308, 0.3671, 0.3834], ["Si", 0.8752, 0.1299, 0.3811], ["Si", 0.627, 0.8822, 0.3797], ["Si", 0.8699, 0.6299, 0.3759], ["Si", 0.9994, 0.2498, 0.3366], ["Si", 0.2557, 0.0032, 0.3382], ["Si", 0.0004, 0.7499, 0.3348], ["Si", 0.2553, 0.5075, 0.3365], ["Si", 0.5007, 0.2478, 0.3392], ["Si", 0.7525, 0.0036, 0.3369], ["Si", 0.5016, 0.7529, 0.3384], ["Si", 0.7466, 0.4955, 0.3375], ["Si", 0.125, 0.125, 0.2943], ["Si", 0.375, 0.375, 0.2943], ["Si", 0.125, 0.625, 0.2943], ["Si", 0.375, 0.875, 0.2943], ["Si", 0.625, 0.125, 0.2943], ["Si", 0.875, 0.375, 0.2943], ["Si", 0.625, 0.625, 0.2943], ["Si", 0.875, 0.875, 0.2943], ["Si", 0.0, 0.0, 0.2522], ["Si", 0.25, 0.25, 0.2522], ["Si", 0.0, 0.5, 0.2522], ["Si", 0.25, 0.75, 0.2522], ["Si", 0.5, 0.0, 0.2522], ["Si", 0.75, 0.25, 0.2522], ["Si", 0.5, 0.5, 0.2522], ["Si", 0.75, 0.75, 0.2522], ["Si", 0.125, 0.375, 0.2102], ["Si", 0.375, 0.125, 0.2102], ["Si", 0.125, 0.875, 0.2102], ["Si", 0.375, 0.625, 0.2102], ["Si", 0.625, 0.375, 0.2102], ["Si", 0.875, 0.125, 0.2102], ["Si", 0.625, 0.875, 0.2102], ["Si", 0.875, 0.625, 0.2102], ["Si", 0.0, 0.25, 0.1682], ["Si", 0.25, 0.0, 0.1682], ["Si", 0.0, 0.75, 0.1682], ["Si", 0.25, 0.5, 0.1682], ["Si", 0.5, 0.25, 0.1682], ["Si", 0.75, 0.0, 0.1682], ["Si", 0.5, 0.75, 0.1682], ["Si", 0.75, 0.5, 0.1682], ["Si", 0.125, 0.125, 0.1261], ["Si", 0.375, 0.375, 0.1261], ["Si", 0.125, 0.625, 0.1261], ["Si", 0.375, 0.875, 0.1261], ["Si", 0.625, 0.125, 0.1261], ["Si", 0.875, 0.375, 0.1261], ["Si", 0.625, 0.625, 0.1261], ["Si", 0.875, 0.875, 0.1261], ["Si", 0.991, 0.0032, 0.0832], ["Si", 0.2447, 0.2531, 0.0846], ["Si", 0.0019, 0.4983, 0.0808], ["Si", 0.2492, 0.7476, 0.0833], ["Si", 0.5011, 0.9943, 0.0839], ["Si", 0.7569, 0.2493, 0.0835], ["Si", 0.5034, 0.4984, 0.086], ["Si", 0.7449, 0.7571, 0.0805], ["Si", 0.129, 0.3709, 0.0361], ["Si", 0.3733, 0.1244, 0.047], ["Si", 0.1194, 0.877, 0.0435], ["Si", 0.3748, 0.6129, 0.0434], ["Si", 0.6366, 0.3825, 0.0442], ["Si", 0.8664, 0.1231, 0.0358], ["Si", 0.6148, 0.8815, 0.0334], ["Si", 0.8757, 0.6301, 0.0397], ["Si", 0.0263, 0.2158, 0.9959], ["Si", 0.2365, 0.0149, 0.0048], ["Si", 0.9827, 0.7745, 0.9982], ["Si", 0.2957, 0.4599, 0.997], ["Si", 0.4987, 0.2582, 0.0106], ["Si", 0.6969, 0.0507, 0.9909], ["Si", 0.5081, 0.7147, 0.9988], ["Si", 0.7314, 0.5242, 0.9973], ["O", 0.6695, 0.134, 0.7389], ["O", 0.4987, 0.5797, 0.5483], ["O", 0.6636, 0.6587, 0.6216], ["Ga", 0.3541, 0.2359, 0.5725], ["N", 0.5563, 0.0809, 0.836], ["O", 0.2565, 0.8031, 0.8983], ["O", 0.0059, 0.1996, 0.5191], ["Ga", 0.2755, 0.6848, 0.521], ["O", 0.6573, 0.6117, 0.7469], ["Mg", 0.6972, 0.1121, 0.8851], ["O", 0.4919, 0.3832, 0.7232], ["O", 0.1808, 0.6392, 0.5674], ["O", 0.8327, 0.7313, 0.8996], ["Mg", 0.6505, 0.4166, 0.9087], ["Ga", 0.8576, 0.9063, 0.9214], ["Ga", 0.096, 0.5174, 0.7515], ["O", 0.732, 0.0264, 0.9421], ["O", 0.207, 0.3065, 0.909], ["Ga", 0.5215, 0.9039, 0.8362], ["O", 0.8787, 0.8717, 0.4307], ["O", 0.0288, 0.9575, 0.9094], ["Ga", 0.5471, 0.0561, 0.6083], ["Mg", 0.9206, 0.6044, 0.9332], ["Ga", 0.9874, 0.6569, 0.6702], ["Mg", 0.057, 0.8092, 0.7882], ["Mg", 0.0847, 0.876, 0.4997], ["O", 0.5888, 0.1616, 0.9827], ["Mg", 0.115, 0.1423, 0.9143], ["Ga", 0.7626, 0.8757, 0.7851], ["O", 0.4079, 0.7232, 0.6253], ["O", 0.9527, 0.4873, 0.46], ["Mg", 0.3036, 0.6549, 0.8149], ["O", 0.4962, 0.3197, 0.8902], ["O", 0.9827, 0.4507, 0.5358], ["Ga", 0.021, 0.8967, 0.605], ["O", 0.6913, 0.419, 0.5955], ["O", 0.1898, 0.0922, 0.6925], ["Mg", 0.0595, 0.2756, 0.8076], ["Mg", 0.6281, 0.6244, 0.5032], ["Ga", 0.3228, 0.1074, 0.6581], ["O", 0.4976, 0.8622, 0.8909], ["O", 0.1841, 0.8592, 0.6165], ["Ga", 0.9261, 0.1626, 0.6568], ["Ga", 0.2281, 0.7661, 0.7217], ["O", 0.9797, 0.2402, 0.9491], ["Mg", 0.2691, 0.0566, 0.7528], ["Mg", 0.339, 0.3208, 0.763], ["O", 0.621, 0.6212, 0.9855], ["Ga", 0.1498, 0.2587, 0.7104], ["Ga", 0.636, 0.0299, 0.5056], ["O", 0.4356, 0.2963, 0.5305], ["Mg", 0.3656, 0.265, 0.9306], ["N", 0.4027, 0.352, 0.9828], ["Ga", 0.5137, 0.5938, 0.6046], ["O", 0.6317, 0.8834, 0.7467], ["Ga", 0.8172, 0.6522, 0.7333], ["O", 0.4171, 0.1529, 0.7588], ["O", 0.8061, 0.2901, 0.4697], ["N", 0.3674, 0.0879, 0.6028], ["Ga", 0.7234, 0.6689, 0.8609], ["O", 0.2541, 0.0397, 0.5142], ["O", 0.917, 0.5421, 0.632], ["Ga", 0.4916, 0.3361, 0.6701], ["Ga", 0.7392, 0.8046, 0.6398], ["N", 0.2428, 0.7891, 0.4725], ["Mg", 0.9367, 0.3202, 0.8996], ["O", 0.3493, 0.8257, 0.5443], ["Ga", 0.7842, 0.5573, 0.593], ["O", 0.0249, 0.4921, 0.895], ["Ga", 0.4555, 0.437, 0.8428], ["Ga", 0.2672, 0.4287, 0.6402], ["Ga", 0.5723, 0.4721, 0.7624], ["O", 0.2758, 0.5185, 0.5071], ["O", 0.2085, 0.4137, 0.7282], ["O", 0.1785, 0.6662, 0.7652], ["O", 0.0151, 0.1911, 0.8602], ["O", 0.1846, 0.5734, 0.6517], ["O", 0.938, 0.097, 0.7131], ["O", 0.2477, 0.5374, 0.9549], ["O", 0.3263, 0.5488, 0.8694], ["N", 0.6115, 0.9255, 0.6508], ["O", 0.0548, 0.7023, 0.9603], ["Ga", 0.9467, 0.3384, 0.4941], ["O", 0.8837, 0.7618, 0.7716], ["Ga", 0.3575, 0.9092, 0.4932], ["O", 0.8223, 0.5343, 0.8366], ["O", 0.806, 0.2985, 0.6712], ["O", 0.1194, 0.6257, 0.4296], ["O", 0.855, 0.0171, 0.7923], ["O", 0.3732, 0.3745, 0.4328], ["O", 0.8785, 0.86, 0.9767], ["Ga", 0.5945, 0.0062, 0.7078], ["O", 0.0489, 0.0089, 0.4604], ["O", 0.3216, 0.2808, 0.67], ["O", 0.0889, 0.7848, 0.6867], ["Ga", 0.1328, 0.1294, 0.4901], ["N", 0.7789, 0.6315, 0.5408], ["O", 0.4113, 0.8063, 0.8068], ["O", 0.6103, 0.0917, 0.5588], ["N", 0.6071, 0.351, 0.8032], ["O", 0.8463, 0.1633, 0.6047], ["O", 0.3944, 0.7567, 0.7126], ["O", 0.4259, 0.7261, 0.9567], ["O", 0.9759, 0.7464, 0.5114], ["Mg", 0.5188, 0.7398, 0.7615], ["O", 0.1625, 0.2034, 0.7648], ["Ga", 0.2035, 0.4699, 0.9034], ["O", 0.2376, 0.3527, 0.5896], ["O", 0.527, 0.5095, 0.4699], ["Mg", 0.4485, 0.6796, 0.8986], ["Ga", 0.8354, 0.1454, 0.7551], ["Ga", 0.2381, 0.6998, 0.6158], ["Ga", 0.4286, 0.4538, 0.5147], ["Ga", 0.062, 0.9688, 0.6992], ["O", 0.4408, 0.4646, 0.635], ["O", 0.9962, 0.0053, 0.6472], ["Ga", 0.4566, 0.836, 0.6653], ["O", 0.0481, 0.9675, 0.5549], ["Mg", 0.238, 0.7294, 0.9569], ["O", 0.4202, 0.9985, 0.6905], ["O", 0.5902, 0.571, 0.8785], ["O", 0.4403, 0.5425, 0.7936], ["Ga", 0.4254, 0.182, 0.8563], ["O", 0.815, 0.9848, 0.871], ["Ga", 0.9517, 0.0383, 0.8443], ["O", 0.0687, 0.4584, 0.805], ["O", 0.1782, 0.2581, 0.4592], ["O", 0.782, 0.4817, 0.9507], ["Mg", 0.9, 0.0833, 0.5506], ["Ga", 0.9199, 0.5888, 0.5084], ["O", 0.7663, 0.2987, 0.8783], ["O", 0.2947, 0.9301, 0.9678], ["O", 0.8343, 0.7445, 0.6833], ["O", 0.7881, 0.9563, 0.5236], ["O", 0.3383, 0.098, 0.8997], ["Ga", 0.3629, 0.9333, 0.9153], ["O", 0.0778, 0.7054, 0.842], ["O", 0.044, 0.297, 0.6674], ["Ga", 0.7252, 0.2754, 0.6187], ["O", 0.0838, 0.9429, 0.8284], ["Ga", 0.5636, 0.181, 0.7845], ["O", 0.5777, 0.2109, 0.6417], ["Ga", 0.9217, 0.4201, 0.6745], ["Ga", 0.1083, 0.8455, 0.8754], ["Mg", 0.2538, 0.9608, 0.5705], ["O", 0.666, 0.7955, 0.8251], ["Ga", 0.7676, 0.3619, 0.8235], ["O", 0.1428, 0.117, 0.9819], ["Ga", 0.9928, 0.5609, 0.8423], ["N", 0.6477, 0.1162, 0.4501], ["O", 0.8775, 0.279, 0.7878], ["Mg", 0.155, 0.4671, 0.5508], ["N", 0.5098, 0.9445, 0.4748], ["O", 0.8671, 0.8203, 0.5996], ["Ga", 0.8322, 0.8004, 0.539], ["N", 0.9534, 0.5423, 0.7167], ["O", 0.7201, 0.7098, 0.4616], ["O", 0.352, 0.3052, 0.8249], ["O", 0.1589, 0.9117, 0.7458]]}, "definitions": "The barrier for holes is the channel's valence edge less the insulator's, and that for electrons is the insulator's conduction edge less the channel's. By our own rule, the glass's valence edge passes over one filled level for every 20 anions, which in oxides usually puts it 0.2 to 0.7 eV under the highest, and with nitrogen can put it further. Its conduction edge passes over up to as many empty levels that are spread over fewer than ten atoms.", "run_times": ["r²SCAN and HSE06 on the channel's crystal in our DFT code (8 atoms): 26 s on 16 vCPUs (Intel Xeon).", "melt, quench and vibrations of the glass with PET-MAD, 6 runs (128 atoms): 2,929 to 4,520 s each on 4 vCPUs (AMD EPYC).", "r²SCAN relaxation of the glass in our DFT code, 6 runs (128 atoms): 107 to 373 s each on 16 vCPUs (AMD EPYC, Intel Xeon).", "levels of the glass in our DFT code, once with HSE06 and twice with dielectric-dependent PBE0, 6 runs (128 atoms): 424 to 734 s each on 16 vCPUs (AMD EPYC, Intel Xeon).", "melt and quench of the insulator on the channel with PET-MAD, 10 runs (247 atoms): 825 to 1,395 s each on 16 vCPUs (AMD EPYC, Intel Xeon).", "r²SCAN relaxation of the stack in our DFT code, 10 runs (247 atoms): 130 to 752 s each on 16 vCPUs (AMD EPYC, Intel Xeon)."]}